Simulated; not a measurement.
{"formula": "LaPt3Ga4", "space_group": "P4/mmm", "property": "surface energy and work function", "of": {"face": "(1 0 0)", "terminations": ["LaPtGa2, with Pt2Ga2 at 2.12 Å beneath it as cut", "Pt2Ga2, with LaPtGa2 at 2.12 Å beneath it as cut"]}, "method": {"name": "r²SCAN on a slab", "program": "dft", "known_error": "In our r²SCAN tests, work functions were 0.2 eV too low on average and up to 0.7 (37 faces of 16 crystals), and five elements' mean surface energies within 21% of measurement; compounds' are untested."}, "notes": ["The surface stress is rough: in our test on one face of a metal, it went from 0.8 to 1.9 N/m with the mesh and the thickness.", "The cut breaks 11.2 Ga–Ga (3.00 Å), 11.2 La–Pt (3.29 Å), 11.2 Pt–Ga (2.54 to 2.57 Å) and 5.6 La–Ga (3.48 Å) bonds per nm², for the two new faces together.", "The slab's two sides differ, so its energy and stress are their means, and any pair of numbers is in the order of the terminations.", "The slab is bare and stoichiometric. A learned potential (PET-OMat) chose its cut and starting positions, from which r²SCAN relaxed it, with its middle held. A reconstruction may have been missed, and no other thickness was tried.", "The values leave out spin–orbit coupling."], "structure": {"cell": {"a": 4.243, "c": 8.409}, "sites": [["La", "1a", 0, 0, 0], ["Pt", "1b", 0, 0, 0.5], ["Pt", "2h", 0.5, 0.5, 0.1617], ["Ga", "4i", 0, 0.5, 0.3279]], "relaxed_in": "r²SCAN", "starting_structure": "a calculated one from the Alexandria database", "slab": {"atoms": 24, "thickness_A": 12.7, "surface_cell": {"a": 4.24, "b": 8.41, "gamma": 90.0}}}, "values": {"mean_surface_energy_J_per_m2": 1.19, "work_function_eV": [3.78, 4.7], "mean_tensile_surface_stress_averaged_over_directions_N_per_m": 0.8, "outer_atoms_move_out_from_slab_middle_A": [{"La": -0.3, "Pt": -0.03, "Ga": 0.0}, {"Pt": -0.15, "Ga": 0.03}]}, "ground_state": {"method": "r²SCAN", "program": "dft", "energy_above_hull_meV_per_atom": 31, "magnetic_order": "none"}, "notes_on_the_results": {"notes": ["Another cut of this face gives 1.27 J/m²."]}, "run_times": {"this_property": ["The learned potential PET-OMat, first guess at the structure, which DFT may not use (8 atoms): 9 s on 4 vCPUs (AMD EPYC).", "The learned potential PET-OMat, screening and relaxations of candidate slabs, 3 runs (at most 112 atoms): from 29 s (1 face) to 4.3 min (12 faces) on 16 vCPUs, summing to 5.3 min.", "r²SCAN relaxation in a fixed cell, 5 runs (cell with vacuum): from 19 s to 81 s (both of those: 32 atoms, 36 k-points, 5 steps) on 16 vCPUs, summing to 3.4 min.", "r²SCAN single point, 6 runs: from 19 s (16 atoms, 648 k-points) to 99 s (32 atoms, 65 k-points, cell with vacuum) on 16 vCPUs (Intel Xeon), summing to 5.2 min.", "r²SCAN single point, 3 runs (8 atoms): from 28 s (1,352 k-points) to 69 s (1,430 k-points) on 4 vCPUs (Intel Xeon), summing to 2.4 min.", "Together these used 3.9 vCPU-hours.", "These runs were for 5 cuts of its faces together."]}}